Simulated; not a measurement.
{"material": "amorphous Sb₁₉Si₁₂Se₄₁Te₂₈", "nominal_atomic_percent": {"Sb": 19.0, "Se": 41.0, "Si": 12.0, "Te": 28.0}, "how_its_cells_were_made": "A learned potential (a NEP) cooled 6 melts of about 100 atoms (starting temperature 1200 K) at 0.7 K/ps, under 0.3 GPa, and another, PET-MAD, annealed them. VASP, in r²SCAN+rVV10 without spin, then relaxed each glass's atoms and volume at 0 K. The melts were cooled under a load, which was chosen to bring six trial glasses near their measured densities. So fast a quench leaves more disorder than a real glass has, and the composition may really crystallise or unmix.", "cell": "Number 4 of 6. One cell's values scatter about the glass's.", "atoms_in_the_cell": {"Sb": 20, "Se": 42, "Si": 12, "Te": 29}, "structure": {"method": "A learned potential's quench, last relaxed in r²SCAN+rVV10 by our DFT code.", "cubic_cell_side_angstrom": 15.119, "positions_angstrom": {"Sb": [[7.85, 1.94, 3.87], [12.9, 12.87, 11.37], [11.59, 1.12, 2.31], [1.23, 8.64, 14.02], [0.35, 10.84, 2.24], [2.86, 7.56, 4.2], [11.71, 9.41, 2.82], [8.31, 2.65, 7.79], [13.27, 7.72, 11.49], [9.72, 6.67, 5.09], [2.02, 14.57, 12.19], [0.62, 3.47, 12.55], [7.9, 8.58, 0.99], [2.54, 10.2, 10.77], [0.67, 3.0, 8.03], [14.29, 3.39, 1.02], [7.92, 5.0, 10.82], [3.26, 12.04, 0.13], [10.67, 3.98, 15.0], [14.4, 9.75, 5.59]], "Se": [[9.35, 0.33, 5.21], [1.64, 1.3, 3.83], [7.15, 4.81, 1.74], [8.51, 10.88, 2.03], [9.27, 12.37, 7.99], [12.14, 9.52, 9.97], [3.92, 2.87, 1.13], [7.52, 3.81, 5.63], [1.42, 13.14, 1.57], [5.76, 3.95, 13.21], [1.57, 10.51, 4.58], [4.94, 12.12, 2.14], [8.65, 8.53, 8.9], [6.42, 8.13, 3.12], [1.02, 5.09, 1.85], [2.4, 9.49, 1.1], [9.17, 2.98, 12.01], [11.32, 1.47, 14.83], [4.29, 5.29, 4.2], [6.05, 11.15, 8.56], [3.93, 14.79, 14.48], [2.45, 1.08, 7.56], [13.12, 2.0, 4.93], [3.41, 8.5, 12.7], [3.77, 13.63, 10.53], [2.37, 5.21, 13.42], [6.19, 9.83, 14.56], [15.01, 14.02, 5.7], [3.4, 13.35, 5.47], [6.79, 12.44, 5.05], [13.05, 4.98, 14.48], [8.9, 10.9, 11.4], [0.55, 1.88, 14.58], [4.2, 6.63, 0.63], [7.49, 1.74, 0.2], [13.84, 14.94, 2.1], [10.29, 6.66, 2.54], [6.22, 14.81, 7.59], [5.44, 0.82, 3.93], [6.7, 0.38, 11.89], [11.04, 10.41, 13.98], [7.52, 13.37, 14.78]], "Si": [[7.13, 12.72, 7.28], [6.69, 11.58, 0.82], [14.61, 0.54, 4.15], [2.83, 4.79, 0.49], [10.01, 8.99, 10.7], [5.46, 6.16, 2.49], [7.3, 2.23, 13.08], [5.48, 14.3, 5.46], [5.81, 14.07, 13.44], [5.97, 3.45, 0.32], [1.93, 15.08, 5.67], [8.19, 10.74, 9.22]], "Te": [[11.15, 15.05, 10.92], [5.21, 12.1, 12.0], [0.65, 11.66, 8.64], [4.29, 8.77, 6.32], [5.23, 6.46, 7.51], [9.82, 14.17, 3.02], [12.96, 9.39, 0.16], [4.39, 7.0, 10.09], [13.96, 7.87, 3.5], [10.39, 7.14, 12.31], [12.98, 1.94, 10.89], [13.19, 1.91, 8.05], [1.78, 6.01, 9.93], [12.11, 5.23, 5.88], [6.07, 3.4, 9.33], [10.92, 4.07, 2.75], [1.12, 6.72, 6.26], [13.44, 5.55, 9.67], [12.36, 7.34, 7.64], [13.55, 13.61, 14.02], [0.58, 8.56, 9.55], [2.58, 1.99, 11.16], [15.03, 14.02, 9.88], [10.99, 12.93, 14.59], [0.71, 11.13, 12.73], [12.94, 11.71, 4.07], [10.66, 9.21, 5.74], [9.73, 4.91, 8.69], [0.08, 4.24, 5.48]]}}, "density": {"method": "The volume that VASP's r²SCAN+rVV10 gave after the learned potential's quench.", "known_error": "It was about 4% under the measured density in 32 chalcogenide glasses and films.", "g_per_cm3": 4.7}, "thermal_conductivity": {"method": "Calculated by the harmonic theory of Allen and Feldman, in r²SCAN+rVV10 without spin, by our plane-wave PAW DFT code. That relaxed the cell's atoms again at its volume, to 0.003 eV/Å, and found its force constants by perturbation theory, at 300 eV and Γ. They were interpolated to 4×4×4 wavevectors. The long-ranged forces of the Born charges are left out in this cell, where the filled and empty levels at that k-point, which may be a defect's, lie within 0.5 eV, and the levels there are smeared by 0.05 eV. A mode's diffusivity sums its couplings to the others by the heat flux, and we gave that sum's delta function a Gaussian's standard deviation of 0.33 meV, which is four spacings of the lower half of the modes. The modes have Bose–Einstein statistics, and the structure is frozen at every temperature. Anharmonicity, the long free paths of sound waves, any electrons' heat and a film's interfaces are left out.", "known_error": "It usually reads low, and it failed its check on changes. For about 35 chalcogenide glasses and films at room temperature, it gave a median of about 0.75 of the measured value, and 0.6 to 1.15 for eight in ten. Most bulk selenides read about 0.7, as did Ge₂Sb₂Te₅, the best-measured film, while one laboratory's films and two Te-rich glasses mostly read high. It followed the changes among bulk Ge–Ga–Se glasses, but among like tellurides it did worse than assuming none. Other temperatures are unchecked, and many such glasses soften or crystallise below 600 K.", "at_300_k_w_per_m_k": 0.109, "along_x_y_and_z_at_300_k_w_per_m_k": [0.109, 0.112, 0.107], "by_temperature_w_per_m_k": {"100 K": 0.102, "150 K": 0.106, "200 K": 0.108, "250 K": 0.109, "300 K": 0.109, "400 K": 0.11, "500 K": 0.11, "600 K": 0.11}}, "run_times": ["r²SCAN+rVV10 relaxation, perturbation theory and Allen–Feldman sums in our DFT code (103 atoms): 3,277 s on 16 vCPUs (AMD EPYC)."]}